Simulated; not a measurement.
{"formula": "CaIrAs", "space_group": "I4_1md", "property": "relaxed structure and formation energy", "method": {"name": "r²SCAN", "program": "our DFT code", "known_error": "On compounds other than oxides and halides in our tests, it missed measured formation enthalpies by 0.06 eV per atom and volumes by 1.6% on average. Its competing phases and elements may have used any of our builds. Put on one zero, their energies agreed within 0.13 meV per atom in nine of ten, but about one magnetic run in fifty ended in another state."}, "notes": ["A learned potential took the relaxation's first steps, and DFT finished it. No distortion of lower symmetry was looked for, except any that an order of spins or orbitals brings, so the crystal may be unstable against one.", "The values with spin–orbit coupling rest on a further run, with no atom moved. All the others leave it out. In our tests on six compounds, our DFT code and VASP differed by 0.01 eV per atom on average in the coupling's effect on the formation energy.", "The hull is built from a list of measured and predicted phases of these elements, in the same method. Most of those were relaxed by a learned potential and then loosely by DFT, which in a few left the potential's cell as it was.", "In our tests the cohesive energies of 22 transition metals missed by 0.4 eV per atom on average, and a compound carries its elements' errors in proportion.", "The states at the Fermi level are averaged over about 0.1 eV.", "The formation energy is relative to fcc Ca, fcc Ir and black As (not its usual form).", "Our list of phases has no other structure of this formula, so none was compared."], "structure": {"cell": {"a": 4.273, "c": 13.797}, "sites": [["Ca", "4a", 0, 0, 0], ["Ir", "4a", 0, 0, 0.4106], ["As", "4a", 0, 0, 0.5826]], "relaxed_in": "r²SCAN", "before_relaxation": {"source": "a calculated one from the Alexandria database", "space_group": "I4_1md", "cell": {"a": 4.301, "c": 13.963}, "sites": [["Ca", "4a", 0, 0, 0], ["Ir", "4a", 0, 0, 0.4112], ["As", "4a", 0, 0, 0.5827]]}}, "values": {"formation_energy_eV_per_atom": -0.863, "energy_above_hull_meV_per_atom": 27, "cohesive_energy_eV_per_atom": 4.89, "band_gap_eV": 0.0, "states_at_fermi_level_per_eV_per_atom": 0.44, "unenhanced_sommerfeld_coefficient_mJ_per_K2_per_mol_of_atoms": 1.04, "density_g_per_cm3": 8.1, "volume_Å3_per_atom": 21.0, "magnetic_order": "none", "formation_energy_with_spin_orbit_eV_per_atom": -0.849, "band_gap_with_spin_orbit_eV": 0.0, "states_at_fermi_level_with_spin_orbit_per_eV_per_atom": 0.38, "dimensions_of_bonding": 3, "is_polar": true, "nearest_neighbours_Å": {"Ir–As": 2.37, "Ca–Ir": 3.08}, "neighbours": {"Ca": "6 Ir (2 at 3.08 and 4 at 3.26 Å) and 6 As (2 at 3.15 and 4 at 3.23 Å) [CaAs₆ trigonal prism]", "Ir": "3 As (1 at 2.37 and 2 at 2.39 Å) and 6 Ca (2 at 3.08 and 4 at 3.26 Å) [IrAs₃ trigonal plane]", "As": "3 Ir (1 at 2.37 and 2 at 2.39 Å) and 6 Ca (2 at 3.15 and 4 at 3.23 Å)"}, "lowest_mixture_of_other_formulas": [{"formula": "Ca4Ir8As7", "space_group": "P2_1/m", "share_of_atoms": 0.566, "formation_energy_eV_per_atom": -0.728, "structure_is_from": "the Materials Project"}, {"formula": "Ca4As3", "space_group": "Pbam", "share_of_atoms": 0.292, "formation_energy_eV_per_atom": -1.372, "structure_is_from": "the Materials Project"}, {"formula": "CaIr2", "space_group": "P6_3/mmc", "share_of_atoms": 0.143, "formation_energy_eV_per_atom": -0.545, "structure_is_by_analogy": true}], "energy_above_that_mixture_meV_per_atom": 27}, "notes_on_the_results": {"notes": ["Through its 6 As, Ca shares faces with 2 Ca, edges with 6 Ca and 6 Ir, and corners with 12 Ca (Ca–As–Ca 135 to 139°) and 6 Ir. Through its 3 As, Ir shares edges with 6 Ca, and corners with 6 Ca and 6 Ir (Ir–As–Ir 117 to 127°).", "No lower state came from starting with parallel spins."]}, "run_times": {"relaxation_and_ground_state": ["The learned potential PET-MAD, first guess at the structure, which DFT may not use (6 atoms): 10 s on 4 vCPUs (AMD EPYC).", "Our DFT code, r²SCAN single point, 5 runs (6 atoms): from 6 s (243 k-points, light settings) to 16 s (243 k-points, spin-polarised, light settings) on 4 vCPUs, summing to 55 s.", "Our DFT code, r²SCAN relaxation (6 atoms, 400 k-points, 5 steps): 18 s on 4 vCPUs (AMD EPYC).", "Our DFT code, r²SCAN single point with band energies (6 atoms, 400 k-points, bands at 172 k-points): 28 s on 4 vCPUs (AMD EPYC).", "Our DFT code, r²SCAN single point with density of states (6 atoms, 147 k-points, 1,176-point k-mesh for the density of states): 21 s on 4 vCPUs (Intel Xeon).", "Our DFT code, r²SCAN+SOC single point with density of states (6 atoms, 147 k-points, 1,176-point k-mesh for the density of states): 29 s on 16 vCPUs (Intel Xeon).", "Together these used 17 vCPU-minutes."]}}